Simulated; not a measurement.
{"formula": "CsBa2SnS4Cl", "space_group": "P2_1/c", "property": "relaxed structure and ground state", "method": {"name": "revPBE", "program": "dft", "in_general": "The crystal is relaxed with density functional theory in a plane-wave PAW code, using revPBE, a GGA functional, with spin. DFT starts from a learned potential's guess (PET-MAD or PET-OMat) where that lies near the starting structure, and from the starting structure too where the guess goes far. A few collinear magnetic orders are tried wherever a moment survives, and the relaxation keeps the starting symmetry unless such an order lowers it. All this is at 0 K, for perfectly ordered crystals, without zero-point energy, spin–orbit coupling, a Hubbard U or long-range dispersion forces."}, "values": {"volume_Å3_per_atom": 33.81, "density_g_per_cm3": 3.77, "formation_energy_eV_per_atom": -1.528, "band_gap_eV": 2.52, "least_direct_gap_eV": 2.54, "magnetic_order": "none"}, "structure": {"cell": {"a": 10.176, "b": 9.165, "c": 13.055, "beta": 91.44}, "sites": [["Cs", "4e", 0.0239, 0.0905, 0.3268], ["Ba", "4e", 0.2503, 0.5963, 0.4808], ["Ba", "4e", 0.4802, 0.0958, 0.3194], ["Sn", "4e", 0.2618, 0.1876, 0.5975], ["S", "4e", 0.0648, 0.1754, 0.0568], ["S", "4e", 0.287, 0.1252, 0.7784], ["S", "4e", 0.2898, 0.5327, 0.9983], ["S", "4e", 0.4448, 0.1527, 0.0651], ["Cl", "4e", 0.2879, 0.6684, 0.7189]], "relaxed_in": "revPBE", "starting_structure": "a measured one from the Crystallography Open Database", "before_relaxation": {"space_group": "P2_1/c", "cell": {"a": 9.946, "b": 8.793, "c": 12.532, "beta": 90.75}, "sites": [["Cs", "4e", 0.0214, 0.0842, 0.3283], ["Ba", "4e", 0.2477, 0.602, 0.4766], ["Ba", "4e", 0.4796, 0.0921, 0.3224], ["Sn", "4e", 0.2576, 0.1886, 0.5996], ["S", "4e", 0.0596, 0.1749, 0.0592], ["S", "4e", 0.2813, 0.1278, 0.7847], ["S", "4e", 0.2826, 0.5386, 0.9997], ["S", "4e", 0.4465, 0.1598, 0.0626], ["Cl", "4e", 0.2836, 0.6718, 0.726]]}}, "measured": ["Measured at 153 K: a = 9.946 Å, b = 8.793 Å, c = 12.532 Å and β = 90.75° (Li et al., Journal of Solid State Chemistry, 2015; COD 1561913). The relaxed volume is 11.1% larger. In the measured cell, the relaxed fractional coordinates put every atom within 0.11 Å of its measured place."], "notes_on_the_results": {"notes": ["Relaxed CsBa₂SnS₄Cl: space group P2_1/c, 36 atoms in the primitive cell, 33.81 Å³ per atom, 3.77 g/cm³", "Neighbours: Cs has 7 S at 3.64 to 4.20 Å, 2 Cl at 3.88 and 3.90 Å and 1 Sn at 4.01 Å. Ba1 has 2 Cl at 3.19 and 4.07 Å, 6 S at 3.20 to 3.43 Å and 1 Sn at 4.04 Å. Ba2 has 2 Cl at 3.25 and 3.36 Å, 6 S (5 at 3.26 to 3.39 and 1 at 3.97 Å) and 1 Sn at 3.83 Å [1 more S at 4.39 Å]. Sn has 4 S (1 at 2.41, 2 at 2.42 and 1 at 2.44 Å) [SnS₄ tetrahedron, angles 104 to 115°]. S1 has 1 Sn at 2.41 Å, 2 Ba at 3.29 and 3.31 Å and 3 Cs (1 at 3.64, 1 at 3.71 and 1 at 4.20 Å). S2 and S3 have 1 Sn at 2.42 to 2.44 Å, 3 Ba at 3.26 to 3.43 Å and 2 Cs at 3.65 to 4.01 Å. S4 has 1 Sn at 2.42 Å and 4 Ba (3 at 3.20 to 3.37 and 1 at 3.97 Å). Cl has 4 Ba (3 at 3.19 to 3.36 and 1 at 4.07 Å) and 2 Cs at 3.88 and 3.90 Å.", "Formation energy: −1.528 eV per atom, from bcc Cs (space group Im-3m), bcc Ba (space group Im-3m), grey Sn (space group Fd-3m), orthorhombic S₈ (space group Fddd) and Cl₂ molecules.", "Magnetism: no moments survive from a start with parallel spins.", "Band gap (revPBE): 2.52 eV, indirect, from the zone-boundary point k = (0, 0.5, 0.5) to Γ. The least direct gap is 2.54 eV, at Γ. Here k is in the reciprocal axes of the conventional cell."]}, "run_times": {"this_calculation": ["The learned potential PET-MAD, first guess at the structure, which DFT may not use (36 atoms): 11 s on 4 vCPUs (Intel Xeon).", "revPBE single point, 2 runs (36 atoms): 16 s (12 k-points, spin-polarised) and 20 s (36 k-points) on 16 vCPUs (Intel Xeon).", "revPBE relaxation (36 atoms, 12 k-points, 6 steps): 82 s on 16 vCPUs (Intel Xeon).", "revPBE single point with band energies, 2 runs (36 atoms, 8 k-points): 23 s (bands at 23 k-points) and 31 s (bands at 35 k-points) on 16 vCPUs (Intel Xeon).", "Together these used 47 vCPU-minutes."]}}